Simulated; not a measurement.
{"formula": "Cs2AmCl6", "space_group": "I4/mmm", "property": "magnetic ground state among collinear orders", "method": {"name": "r²SCAN+rVV10", "program": "dft", "known_error": "On compounds of Ce, Yb and the actinides in our tests, it told rightly whether a magnet has a net moment or is an antiferromagnet in 29 of 41, and gave moments to 30 of 43 that have no magnetic order."}, "notes": ["The moments are spins alone, and a site's is that within a sphere whose radius is about 0.4 of its atom's shortest bond.", "A label such as Cl2 counts that element's sites, in the structure's order.", "Nearly all the compounds of Am from which the hull is built are copies of like elements' compounds, so a missing competing phase is likelier than usual.", "A partly filled 5f shell has several states in r²SCAN, and a calculation can end in one that is up to 0.1 eV per atom above the lowest, with another gap and another ranking of the magnetic orders. An order of the 5f electrons can distort a crystal far more here than it really does: in our tests it strained a cubic one by 3.5%. In our tests against measurement, r²SCAN bound trivalent americium too weakly, by about 0.8 eV for each Am atom, and tetravalent by 0.4. So it can make americium divalent where it really isn't.", "The moments on americium are the spins alone, without the orbital moment, which opposes the spin and is usually as large or larger. The real moments on americium, and their order, may be quite different, or they may vanish.", "r²SCAN puts the filled 5f levels of americium too high and the empty ones too low, so the real gap may be much wider than r²SCAN's, as it was by 1.5 to 2 eV in our tests of three dioxides."], "caution": "Some of these results are doubtful; see the notes after them.", "values": {"magnetic_order": "ferromagnetic", "kind_of_order_is_decided_in_this_method": false, "net_moment_μB_per_formula_unit": 5.0, "magnetisation_T": 0.2, "site_moments_μB": {"Am": 5.07, "Cl2": -0.08, "Cl1": -0.03}, "with_spin_orbit": {"sizes_of_spin_moments_μB": {"Am": 4.84}, "net_spin_moment_μB_per_formula_unit": 4.85}, "without_it_on_the_same_k_points": {"sizes_of_spin_moments_μB": {"Am": 5.07}, "net_spin_moment_μB_per_formula_unit": 5.0}, "list_of_orders_from_another_structure_or_filling": [{"order": "spins opposed in all of the Am–Am pairs at 7.35 Å and half at 7.37 Å", "energy_meV_per_magnetic_atom": -1.2}, {"order": "parallel spins", "energy_meV_per_magnetic_atom": 0}, {"order": "spins opposed in none of the Am–Am pairs at 7.35 Å and half at 7.37 Å", "energy_meV_per_magnetic_atom": 1.0}, {"order": "spins opposed in none of the Am–Am pairs at 7.35 Å and all at 7.37 Å", "energy_meV_per_magnetic_atom": 3.0}]}, "structure": {"cell": {"a": 7.316, "c": 10.645}, "sites": [["Cs", "4d", 0, 0.5, 0.25], ["Am", "2a", 0, 0, 0], ["Cl", "4e", 0, 0, 0.2475], ["Cl", "8h", 0.2485, 0.2485, 0]], "relaxed_in": "r²SCAN+rVV10", "starting_structure": "a guess, made by putting other elements into another crystal's structure, with its cell estimated from like compounds, by learned potentials and a fit to DFT's volumes"}, "ground_state": {"method": "r²SCAN+rVV10", "program": "dft", "energy_above_hull_meV_per_atom": 0}, "notes_on_the_results": {"notes": ["The values with spin–orbit coupling rest on a further run, with no atom moved and the spins started at right angles to c. All the others leave it out.", "Opposed spins lay about as low or lower in the rougher runs, and that order may not have been relaxed in the structure by which parallel spins then gained, so the kind of order isn't decided.", "By their coarse meshes of k-points, the list's energies can be several meV off.", "The runs in the list of orders had another structure, spin state or filling of the orbitals than the ground state, so their energies don't measure the coupling of its spins.", "The crystal's relaxation began in space group C2/m with 9 atoms in the primitive cell, and didn't keep that symmetry, though it ended within 0.03 Å of some that it had lacked.", "This is the lowest state found from four collinear starts. The list's distances and energies, per Am, are from rougher runs with fewer k-points, on the structure to which parallel spins first relaxed. With the two compared states relaxed and with the full k-points, the best other state lies 3.0 meV per Am higher.", "Parallel spins gain 18.5 meV per Am by a distortion that changes the crystal's symmetry, to which an opposed order led. Much of that gain may come from another filling of the f orbitals, and not from the atoms' moves.", "The starting and relaxed structures are both distorted forms of one more symmetric crystal, but about different axes of it. The given structure, and any values by direction, are those of one domain of that distortion. A mixture of domains, or warmth, could average the distortion out.", "Another order, which lay 1.0 meV per Am above parallel spins in the rougher runs, has no final run on this state's structure. So their lead may be smaller."]}}